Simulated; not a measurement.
{"formula": "La3PtO7", "space_group": "Cmcm", "property": "electric field gradients and quadrupole couplings", "method": {"name": "r²SCAN", "program": "dft", "known_error": "In our tests on 74 crystals, none a known magnet or with a U, 83 quadrupole couplings lay typically 10% from the measured ones, but small ones can be far off, and in four salts with nearly degenerate d orbitals Fe's Mössbauer splittings were mostly 1.6 to 3 times too large."}, "notes": ["The gradients are for atoms at rest. Vzz is the tensor's principal value of largest size. A coupling is the size of eQVzz/h, for the isotope's tabulated quadrupole moment Q (Stone, IAEA, INDC(NDS)-0833, 2021). A site's number counts its element's sites in the structure's order.", "Spin–orbit coupling is left out, which can move the gradients at and beside Pt. In our tests it moved some heavy elements' by next to nothing, and Bi's in Bi₂Se₃ by over half.", "The gradients are those of the magnetic state, whose order, uneven filling of the orbitals or slight distortion can give a site a gradient or an asymmetry that the structure's symmetry forbids. Where it makes a site's atoms differ, the largest is given. An NQR line leaves out the hyperfine field of that order, which would split it.", "The remaining notes are on the crystal's structure and ground state.", "Without a U, r²SCAN can turn an insulating oxide or halide with moments into a metal.", "The magnetic orders were compared without spin–orbit coupling, which is strong on Pt, and can change which is lowest.", "r²SCAN can give a metal moments that are too large, or that the real one lacks, and can choose the wrong order."], "caution": "Some of these results are doubtful; see the notes after them.", "structure": {"cell": {"a": 11.251, "b": 7.487, "c": 7.594}, "sites": [["La", "4a", 0, 0, 0], ["La", "8g", 0.2216, 0.3144, 0.25], ["Pt", "4b", 0, 0.5, 0], ["O", "4c", 0, 0.4078, 0.25], ["O", "8g", 0.1305, 0.0314, 0.25], ["O", "16h", 0.1253, 0.3164, 0.5422]], "relaxed_in": "r²SCAN", "starting_structure": "a calculated one from the Alexandria database"}, "values": {"sites": {"La1": {"Vzz_1e21_V_per_m2": 21.8, "asymmetry": 0.95, "Vzz_axis": "at 89° to its shortest bond (to O)", "isotope": "139La", "quadrupole_coupling_size_MHz": 109, "highest_NQR_line_MHz": 21.0}, "La2": {"Vzz_1e21_V_per_m2": -21.9, "asymmetry": 0.53, "Vzz_axis": "towards a neighbouring O", "isotope": "139La", "quadrupole_coupling_size_MHz": 109, "highest_NQR_line_MHz": 22.7}, "Pt": {"Vzz_1e21_V_per_m2": null}, "O1": {"Vzz_1e21_V_per_m2": 13.9, "asymmetry": 0.33, "isotope": "17O", "quadrupole_coupling_size_MHz": 8.62, "highest_NQR_line_MHz": 2.53}, "O2": {"Vzz_1e21_V_per_m2": -1.13, "asymmetry": 0.83, "isotope": "17O", "quadrupole_coupling_size_MHz": 0.7, "highest_NQR_line_MHz": 0.19}, "O3": {"Vzz_1e21_V_per_m2": 10.5, "asymmetry": 0.15, "isotope": "17O", "quadrupole_coupling_size_MHz": 6.53, "highest_NQR_line_MHz": 1.95}}}, "ground_state": {"method": "r²SCAN", "program": "dft", "energy_above_hull_meV_per_atom": 27, "magnetic_order": "ferromagnetic"}, "notes_on_the_results": {"notes": ["In 10²¹ V/m², Vzz comes out as −15.4 (asymmetry 0.58) at Pt. That isn't given as a value, since it's what is left of large parts that cancel, on which our codes have disagreed.", "At O1, O2 and O3, a coarser mesh of k-points may change the gradient by up to a quarter, or by 0.04 × 10²¹ V/m² where it is small.", "Where the asymmetry is near 1, Vzz's sign and axis say little.", "The remaining notes are on the crystal's structure and ground state.", "The ground state's Fermi level lies about 0.4 eV below a gap of about 1.2 eV, with 2 holes between them for every 22 atoms.", "Spin–orbit coupling takes the ground state's density of states at the Fermi level from 0.40 to 0.52 per eV per atom.", "Spin–orbit coupling takes the ground state's largest spin moment from 0.30 to 0.16 μB."]}, "run_times": {"this_property": ["r²SCAN single point with electric field gradients, 2 runs (22 atoms, spin-polarised): 57 s (300 k-points) and 1.7 min (576 k-points) on 16 vCPUs (AMD EPYC)."]}}